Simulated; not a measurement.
{"material": "amorphous H₄₀N₃₀B₂₀Si₁₀ at 1.727 g/cm³", "nominal_atomic_percent": {"B": 20.0, "H": 40.0, "N": 30.0, "Si": 10.0}, "how_its_cells_were_made": "Learned potentials (NEPs) cooled 6 melts of about 140 atoms (starting temperature 3100 to 3900 K) at 6.7 to 33 K/ps, at the stated density. Of several coolings of each, the amorphous one of lowest energy was annealed by the learned potential PET-MAD. The amorphous ones were 6 from the NEP fitted to PBEsol. VASP, in r²SCAN+rVV10 without spin, then relaxed each glass's atoms at 0 K. Springs hindered gas molecules from forming while it was hot. The density is an input. So fast a quench leaves far more dangling bonds than a real film has, and the composition may really crystallise or unmix.", "cell": "Number 2 of 5. One cell's values scatter about the glass's.", "atoms_in_the_cell": {"B": 28, "H": 56, "N": 42, "Si": 14}, "structure": {"method": "A learned potential's quench, last relaxed in r²SCAN+rVV10 by our DFT code.", "cubic_cell_side_angstrom": 10.883, "positions_angstrom": {"B": [[4.22, 6.14, 0.23], [7.31, 3.87, 0.5], [8.49, 7.08, 7.59], [7.77, 5.48, 9.44], [9.91, 5.71, 2.52], [5.06, 9.38, 4.78], [4.76, 0.72, 3.7], [6.74, 6.49, 0.8], [2.81, 10.51, 4.85], [1.25, 8.43, 9.84], [7.85, 3.0, 9.09], [7.59, 8.03, 9.69], [0.31, 3.87, 10.76], [8.73, 0.65, 8.84], [2.88, 2.05, 4.47], [2.27, 7.24, 7.89], [10.88, 0.64, 2.03], [9.5, 9.19, 8.44], [1.22, 5.12, 7.01], [4.0, 1.42, 10.71], [1.84, 2.12, 0.84], [0.58, 6.07, 9.26], [7.34, 4.82, 2.87], [4.65, 1.99, 8.5], [2.37, 3.68, 5.29], [7.25, 1.68, 7.07], [8.52, 9.63, 4.11], [6.77, 0.3, 5.04]], "H": [[0.03, 7.16, 0.11], [1.6, 6.74, 3.98], [4.38, 2.52, 7.45], [7.0, 5.28, 4.84], [0.77, 10.59, 2.05], [7.86, 1.43, 3.33], [7.24, 7.23, 1.61], [8.64, 4.95, 2.63], [5.53, 9.26, 1.65], [0.24, 6.28, 5.57], [0.62, 1.31, 7.46], [5.91, 2.17, 5.54], [4.93, 5.03, 6.5], [0.67, 1.06, 9.6], [7.77, 9.05, 3.38], [7.27, 3.67, 3.23], [1.29, 9.78, 6.07], [8.74, 0.12, 5.61], [3.15, 6.59, 10.81], [3.14, 7.72, 2.42], [1.86, 3.03, 8.28], [4.27, 3.79, 4.06], [4.61, 9.27, 8.05], [10.23, 1.23, 5.45], [9.45, 8.51, 1.51], [5.75, 4.78, 1.46], [5.44, 7.46, 2.68], [10.37, 9.0, 7.62], [0.77, 8.24, 2.37], [6.82, 8.42, 5.3], [10.61, 10.0, 4.38], [4.7, 2.32, 2.35], [5.04, 0.87, 0.04], [9.2, 4.93, 5.26], [9.6, 2.63, 3.21], [6.61, 3.65, 7.51], [5.37, 1.04, 8.52], [7.05, 0.1, 1.52], [2.72, 5.37, 2.29], [3.23, 8.51, 5.31], [8.65, 6.67, 10.81], [8.15, 5.01, 7.43], [0.56, 4.92, 3.75], [10.29, 0.71, 3.06], [4.11, 7.81, 7.06], [3.13, 4.84, 9.21], [2.74, 9.68, 2.03], [2.94, 0.03, 8.56], [10.74, 4.22, 8.81], [7.8, 10.55, 7.24], [6.72, 9.87, 9.65], [9.11, 8.3, 6.09], [4.29, 4.95, 0.42], [1.6, 1.71, 2.86], [9.79, 6.01, 1.34], [0.28, 4.36, 7.0]], "N": [[8.07, 5.78, 8.08], [0.14, 4.78, 2.84], [5.34, 6.95, 0.37], [3.39, 3.38, 4.3], [5.84, 8.21, 5.16], [9.7, 6.8, 3.47], [4.08, 6.24, 4.4], [6.76, 4.99, 1.38], [1.01, 1.99, 2.08], [1.27, 6.19, 7.97], [5.32, 1.65, 2.77], [3.98, 2.41, 9.68], [8.02, 10.49, 5.12], [3.62, 9.33, 4.88], [1.55, 10.61, 5.54], [3.89, 9.49, 10.58], [9.53, 10.39, 9.24], [2.17, 8.41, 8.72], [6.86, 5.74, 3.95], [1.65, 3.28, 0.01], [5.64, 10.63, 4.32], [1.67, 2.4, 5.23], [9.9, 9.39, 3.99], [10.12, 3.41, 0.72], [3.39, 7.11, 7.01], [0.05, 4.78, 9.64], [1.15, 9.67, 10.66], [10.01, 0.67, 0.78], [8.48, 8.2, 8.54], [0.52, 7.23, 10.11], [7.23, 2.91, 7.82], [7.71, 6.66, 10.39], [2.3, 4.84, 6.1], [2.8, 1.06, 0.57], [3.37, 0.78, 4.14], [7.56, 2.55, 1.0], [8.88, 7.32, 6.25], [6.66, 8.98, 10.12], [7.6, 4.16, 9.98], [7.89, 0.56, 7.7], [6.63, 1.52, 5.8], [8.74, 1.94, 9.52]], "Si": [[5.63, 6.91, 4.01], [2.59, 10.18, 0.66], [3.44, 9.56, 8.91], [0.73, 1.2, 5.99], [10.22, 8.26, 2.76], [10.82, 10.86, 10.3], [5.3, 8.7, 0.31], [2.84, 6.52, 3.22], [9.12, 2.07, 0.32], [9.7, 6.32, 5.11], [2.62, 3.48, 9.46], [10.63, 3.22, 2.36], [3.74, 5.79, 6.0], [6.95, 1.43, 2.18]]}}, "density": {"method": "It's an input.", "g_per_cm3": 1.73}, "pressure": {"method": "The static pressure at that density, in r²SCAN+rVV10 by our DFT code.", "known_error": "It was within 1.5 GPa of VASP's in 19 films. It depends on the quench, and isn't a prediction of a deposited film's stress.", "gpa": 1.6}, "thermal_conductivity": {"method": "Calculated by the harmonic theory of Allen and Feldman, in r²SCAN+rVV10 without spin, by our plane-wave PAW DFT code. That relaxed the cell's atoms again at its volume, to 0.003 eV/Å, and found its force constants by perturbation theory, at 500 eV and the k-point (¼, ¼, ¼). They were interpolated to 4×4×4 wavevectors, with the long-ranged forces of the Born charges. A mode's diffusivity sums its couplings to the others by the heat flux, and we gave that sum's delta function a Gaussian's standard deviation of 2 meV, which is four spacings of the lower half of the modes. The modes have Bose–Einstein statistics, and the structure is frozen at every temperature. Anharmonicity, the long free paths of sound waves, any electrons' heat and a film's interfaces are left out.", "known_error": "It failed its check, and can read far too low. For 17 films of silicon nitride, silicon and carbon at room temperature, it gave a median 0.7 of the measured value, and 0.4 to 1.0 for eight in ten. It told them apart no better than one constant does. Hydrogenated silicon came out at a third of the measured value, and a bulk diamond-like carbon at under a tenth. Three carbon films read 0.8 to 1.5 at room temperature, and 0.4 to 0.9 at 100 K.", "at_300_k_w_per_m_k": 0.633, "along_x_y_and_z_at_300_k_w_per_m_k": [0.48, 0.86, 0.558], "by_temperature_w_per_m_k": {"100 K": 0.306, "150 K": 0.419, "200 K": 0.506, "250 K": 0.576, "300 K": 0.633, "400 K": 0.719, "500 K": 0.779, "600 K": 0.821}}, "dielectric_response": {"method": "Perturbation theory in r²SCAN+rVV10 by our DFT code, on a shifted 2×2×2 mesh, with the ions' part from the harmonic modes at Γ. One soft mode can dominate that part in a cell.", "known_error": "These weren't checked against measurements, and defect levels in a quenched cell's gap can inflate them. In 16 cells the electronic constant was a median 7% above that of a method in VASP, and the static one 11%.", "electronic_dielectric_constant": 3.16, "static_dielectric_constant": 4.76, "mean_born_charges_e": {"B": 1.74, "H": -0.13, "N": -1.84, "Si": 2.56}}, "notes_on_the_results": {"remarks": ["At this density 1 of the 6 melts ended with a large hole, or with no network that runs through the cell in all three directions, and is left out.", "The cells together hold free molecules, which a real film might lose: 1 H6B2N2."]}, "run_times": ["r²SCAN+rVV10 relaxation, perturbation theory with a field and Allen–Feldman sums in our DFT code (140 atoms): 769 s on 16 vCPUs (AMD EPYC)."]}